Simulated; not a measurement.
{"formula": "ZnAlBS4", "space_group": "I-4", "property": "Seebeck coefficient against doping and temperature", "of": {"carriers": "holes"}, "method": {"name": "Boltzmann equation at a constant relaxation time, on r²SCAN's bands with spin–orbit coupling", "program": "The DFT code and BoltzTraP2 26.3.1", "known_error": "In our only tests with gaps over 1 eV in r²SCAN, on three oxides and TiCoSb, whose gaps reach 2.2 eV, it fell short of all 14 measured coefficients, typically by a third."}, "notes": ["BoltzTraP2 interpolated the bands from 329 k-points that symmetry leaves distinct, and misses further points near the edges by about 1 meV.", "Each mass is that of one parabolic band with as many holes and the same conductivity or Seebeck coefficient.", "The values without an axis are for grains of all orientations side by side.", "While one sign of carrier conducts, the coefficient depends on how the relaxation time changes with energy, and not on its length. The second set of values has scattering in proportion to the density of states, which in doped crystals missed measurements by more, nearly always falling short, and sometimes had the wrong sign.", "Doping only moves the Fermi level in the static crystal's bands, which is crude at 10²¹ per cm³. Phonon drag and polarons are left out, and whether the crystal can be so doped or so heated isn't calculated.", "The remaining notes are on the crystal's structure and ground state.", "The gap in r²SCAN is typically 20 to 30% too narrow, by our tests."], "caution": "Some of these results are doubtful; see the notes after them.", "values": {"net_doping_per_cm3": [1e+18, 1e+19, 1e+20, 1e+21], "seebeck_coefficient_microvolt_per_K": {"300 K": [671, 474, 281, 125], "600 K": [778, 580, 383, 196], "900 K": [821, 623, 425, 230]}, "seebeck_coefficient_with_scattering_by_density_of_states_microvolt_per_K": {"300 K": [587, 390, 199, 49], "600 K": [702, 504, 308, 134], "900 K": [775, 577, 380, 196]}, "seebeck_coefficient_by_axis_microvolt_per_K": {"a": {"300 K": [673, 476, 284, 128], "600 K": [780, 582, 385, 198], "900 K": [823, 624, 426, 231]}, "c": {"300 K": [665, 468, 275, 116], "600 K": [770, 571, 374, 188], "900 K": [816, 618, 420, 225]}}, "conductivity_over_relaxation_time_1e18_per_ohm_m_s": {"300 K": [0.019, 0.19, 1.8, 16], "600 K": [0.014, 0.14, 1.3, 12], "900 K": [0.011, 0.11, 1.1, 9.9]}, "conductivity_over_relaxation_time_by_axis_1e18_per_ohm_m_s": {"a": {"300 K": [0.021, 0.21, 2.1, 18], "600 K": [0.015, 0.15, 1.5, 14], "900 K": [0.012, 0.12, 1.2, 11]}, "c": {"300 K": [0.014, 0.14, 1.4, 11], "600 K": [0.0097, 0.097, 0.96, 8.5], "900 K": [0.0074, 0.074, 0.73, 6.8]}}, "fermi_level_below_the_valence_band_top_eV": {"300 K": [-0.13, -0.07, -0.01, 0.08], "600 K": [-0.34, -0.22, -0.1, 0.03], "900 K": [-0.57, -0.39, -0.21, -0.02]}, "conductivity_mass_in_electron_masses": {"300 K": [1.5, 1.5, 1.5, 1.8], "600 K": [2.1, 2.1, 2.1, 2.3], "900 K": [2.6, 2.7, 2.7, 2.9]}, "seebeck_mass_in_electron_masses": {"300 K": [4.0, 4.0, 4.1, 4.7], "600 K": [4.5, 4.5, 4.5, 4.6], "900 K": [4.2, 4.2, 4.2, 4.1]}, "highest_power_factor_over_relaxation_time_1e10_W_per_m_K2_s": {"300 K": 24, "600 K": 46, "900 K": 52}, "doping_at_that_power_factor_per_cm3": {"300 K": 1e+21, "600 K": 1e+21, "900 K": 1e+21}, "seebeck_coefficient_at_that_power_factor_microvolt_per_K": {"300 K": 127, "600 K": 196, "900 K": 230}, "gap_of_these_bands_eV": 3.44}, "structure": {"cell": {"a": 5.352, "c": 9.155}, "sites": [["Zn", "2a", 0, 0, 0], ["Al", "2b", 0, 0, 0.5], ["B", "2c", 0, 0.5, 0.25], ["S", "8g", 0.213, 0.2765, 0.36]], "relaxed_in": "r²SCAN", "starting_structure": "a calculated one, made by putting other elements into a structure from the Materials Project or the Crystallography Open Database and relaxing it with the learned potential PET-OMat"}, "ground_state": {"method": "r²SCAN", "program": "dft", "energy_above_hull_meV_per_atom": 28, "magnetic_order": "none"}, "notes_on_the_results": {"notes": ["The bands have a gap of 3.44 eV, against a gap of 3.45 eV without spin–orbit coupling.", "Within 0.3 eV of their top, the valence bands have maxima at a point near k = (0.55, 0.05, 0) (4 valleys), at the zone-boundary point k = (0.5, 0.5, 0) (2 valleys, 0.07 eV lower), at Γ (one valley, 0.07 eV lower) and at Γ (one valley, 0.29 eV lower). Here k is in the reciprocal axes of the conventional cell. Valleys with a barrier of under 15 meV between them count as one.", "The highest power factor is sought among the dopings of 10¹⁷ to 10²¹ per cm³ that give the coefficient the carriers' own sign, and leave the Fermi level within 0.5 eV of the gap. At 600 and 900 K it is still rising at one of those limits."]}, "run_times": {"this_property": ["r²SCAN+SOC single point with band energies, 3 runs (7 atoms, 75 k-points): from 8 s (bands at 48 k-points) to 28 s (bands at 261 k-points) on 16 vCPUs (Intel Xeon), summing to 48 s.", "BoltzTraP2, band interpolation and Boltzmann transport (7 atoms, 16 bands, 329 irreducible k-points): 9 s on 4 vCPUs (Intel Xeon).", "BoltzTraP2, band interpolation and search for valleys (7 atoms, 16 bands, 329 irreducible k-points): 4 s on 4 vCPUs (Intel Xeon).", "Together these used 14 vCPU-minutes."]}}